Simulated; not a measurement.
{"formula": "K2Cu2TiTe4", "space_group": "C222", "property": "refractive index and optical absorption", "method": {"name": "r²SCAN+rVV10 by independent particles, moved to HSE06's gap, without excitons, local fields, phonons or spin–orbit coupling", "program": "dft", "known_error": "In our tests on 54 crystals with direct gaps over 1.2 eV, it missed the refractive index measured below the gap by 3% on average, while Abbe numbers were about a quarter too high, and absorption near the edge was often only half the measured."}, "notes": ["If p, d or f levels of Te form a band edge, spin–orbit coupling mixes them, which can brighten a weak or forbidden transition, though not one that parity forbids, and can shrink the spread between polarisations.", "The onsets share the error of HSE06's gap. In our tests on nine compounds of Cu with an early transition metal, HSE06 was usually too wide, by 0.3 eV on average, and in two such oxides of Ag it was within 0.25.", "Coordinates of k are in the reciprocal axes of the conventional cell.", "The remaining notes are on the crystal's structure and ground state.", "r²SCAN+rVV10 puts Cu's and Ag's filled d levels too high, so such a compound's gap is typically 0.6 to 1.1 eV too narrow, and can close."], "caution": "Some of these results are doubtful; see the notes after them.", "structure": {"cell": {"a": 6.034, "b": 14.208, "c": 6.029}, "sites": [["K", "4k", 0.25, 0.25, 0.2474], ["Cu", "2a", 0, 0, 0], ["Cu", "2c", 0.5, 0, 0.5], ["Ti", "2b", 0, 0.5, 0], ["Te", "8l", 0.2516, 0.395, 0.7485]], "relaxed_in": "r²SCAN+rVV10", "starting_structure": "a guess, made by putting other elements into another crystal's structure, and relaxing or resizing it with learned potentials"}, "values": {"refractive_index_at_long_wavelengths": 2.74, "electronic_permittivity": 7.5, "refractive_index_at_589_nm": 3.61, "refractive_index_at_589_nm_by_polarisation": {"along a": 3.5, "along b": 3.65, "along c": 3.67}, "birefringence_at_long_wavelengths": 0.097, "birefringence_at_589_nm": 0.17, "abbe_number": null, "onset_of_direct_absorption_at_1_per_μm_eV": 1.87, "onset_above_band_gap_eV": 0.52, "onset_of_direct_absorption_at_10_per_μm_eV": 2.15, "direct_absorption_at_589_nm_per_μm": 7.0, "efficiency_of_an_ideal_solar_cell_0.5_μm_thick_by_direct_absorption_percent": 19.3}, "ground_state": {"method": "r²SCAN+rVV10", "program": "dft", "energy_above_hull_meV_per_atom": 0, "magnetic_order": "none"}, "notes_on_the_results": {"notes": ["Every transition is moved up by 0.51 eV, which makes the least direct gap 1.60 eV, as in HSE06. The band gap in HSE06 is 1.35 eV, and without phonons nothing is absorbed between the two.", "The transition across r²SCAN+rVV10's least direct gap, at the zone-boundary point k = (0, 0, 0.5), is weak: its Kane energy 2|p|²/m is 0.21 eV, as a mean over polarisations (0.64 along a, 0.00 along b and 0.00 along c). No transition at that point up to 3.0 eV higher has a mean Kane energy of 1 eV.", "Some polarisation reaches 1 per μm at 1.64 eV, and at 2.05 eV all of them do, a spread of 0.41 eV. By axis, it is first reached at 1.64 eV along a, 1.99 eV along b and 2.05 eV along c.", "Up to 9 eV, the mean ε₂, smoothed by 0.1 eV, has peaks of 11 at 2.8 eV, 6.9 at 3.6 eV, 7.8 at 5.3 eV and 7.1 at 7.4 eV.", "Light of 589 nm lies above the direct gap, so the index there is the real part of a complex one, which we haven't tested and which can change fast with the wavelength. The mean index rises by 0.7341 from 656 to 486 nm, for an Abbe number of 3.5, which doesn't count, since the crystal absorbs at or near those wavelengths.", "Sunlight (AM1.5G) offers 34.7 mA/cm² above the band gap of 1.35 eV, of which a film 500 nm thick on a mirror, with no reflection at its front, absorbs 20.2 by direct transitions. With only the radiative loss of a perfect absorber with that gap, a film's efficiency would be 19.3%."]}, "run_times": {"this_property": ["HSE06 single point with band energies (9 atoms, 75 k-points, bands at 6 k-points): 69 s on 16 vCPUs (Intel Xeon).", "r²SCAN+rVV10 single point with independent-particle optics (9 atoms, 64 k-points, 32-point k-mesh for the optics, 118 bands, k·p interpolation between the k-points): 2.5 min on 4 vCPUs (Intel Xeon).", "r²SCAN+rVV10 single point with independent-particle optics (9 atoms, 64 k-points, 1 k-point for the optics, 20 empty bands): 95 s on 4 vCPUs (Intel Xeon).", "Together these used 35 vCPU-minutes."]}}